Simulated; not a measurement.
{"formula": "TaS3", "space_group": "P2_1/m", "property": "pair of antisites", "of": {"defect": "S and Ta on each other's sites", "ends_as": "another defect, in which an exchanged atom lies far from the site that it was given", "charge": 0}, "method": {"name": "r²SCAN+rVV10 supercell, relaxed in a fixed cell", "program": "dft", "known_error": "It wasn't checked against measurement; in seven tests a larger cell changed it by up to 0.34 eV, and may change it by more where the two atoms aren't neighbours or leave their sites."}, "notes": ["Two nearby atoms of unlike elements, from among S and Ta, were exchanged in a supercell of 72 atoms that repeats every 9.6 Å, and all atoms were relaxed in the fixed cell.", "An element's sites are numbered in the order in which the structure lists them.", "The values leave out spin–orbit coupling."], "caution": "Some of these results are doubtful; see the notes after them.", "values": {"energy_to_exchange_two_nearby_atoms_eV": 3.34}, "structure": {"cell": {"a": 9.562, "b": 3.349, "c": 14.738, "beta": 107.68}, "sites": [["Ta", "2e", 0.0241, 0.25, 0.3815], ["Ta", "2e", 0.339, 0.25, 0.041], ["Ta", "2e", 0.3945, 0.25, 0.7023], ["S", "2e", 0.1265, 0.25, 0.5643], ["S", "2e", 0.4053, 0.25, 0.2238], ["S", "2e", 0.4612, 0.25, 0.9062], ["S", "2e", 0.5847, 0.25, 0.4159], ["S", "2e", 0.7706, 0.25, 0.2535], ["S", "2e", 0.7717, 0.25, 0.5995], ["S", "2e", 0.8251, 0.25, 0.0693], ["S", "2e", 0.8397, 0.25, 0.9315], ["S", "2e", 0.9344, 0.25, 0.7343]], "relaxed_in": "r²SCAN+rVV10", "starting_structure": "a measured one from the Crystallography Open Database"}, "ground_state": {"method": "r²SCAN+rVV10", "program": "dft", "energy_above_hull_meV_per_atom": 0, "magnetic_order": "none"}, "notes_on_the_results": {"notes": ["The cheapest pair that stays exchanged is S7–Ta2 (2.52 Å), whose exchange takes 3.34 eV.", "The exchanged Ta ends 1.6 Å from the site that it was given, so the energy is that of what the swap turns into, and not of a plain pair of antisites. The distances that shorten by 0.4 Å or more, to under 3.6 Å, are 3 S–Ta from 3.34 to 2.42 Å, 1 S–Ta from 2.92 to 2.46 Å, 1 S–Ta from 3.53 to 2.55 Å, 1 S–Ta from 4.44 to 2.79 Å, 1 S–S from 2.83 to 2.19 Å, 1 Ta–Ta from 4.78 to 3.57 Å and 6 more, which may include new bonds. Besides, 2 S and 1 Ta move by 0.8 to 1.8 Å.", "It has a moment of 0.92 μB.", "A learned potential (PET-OMat) gave DFT its first guesses, and found no other low minimum by pushing the atoms around this pair, leaving aside any in which it goes back. Also relaxed: S6–Ta1 (4.57 Å) from a pushed guess, 2.44 eV higher; S6–Ta1 (4.57 Å) from its first guess, 2.76 eV higher; S5–Ta1 (2.58 Å), 3.28 eV higher; S2–Ta3 (5.37 Å), 3.67 eV higher. S6–Ta1 (2.52 Å), S2–Ta3 (2.53 Å), S6–Ta3 (4.32 Å), S3–Ta3 (2.88 Å) and S9–Ta1 (2.51 Å) don't count, since on relaxing one of the two atoms goes back to its own site, or to another site of its element, or a like atom takes the site that it left. Further pairs were relaxed only with that potential, which puts S1–Ta3 (2.75 Å), S8–Ta3 (4.56 Å), S6–Ta3 (4.56 Å) and 29 more higher, though it can misrank them. The relaxation kept any symmetry that the pair has, which may be all that stops its atoms from going back."]}, "run_times": {"this_property": ["The learned potential PET-OMat, relaxations of a supercell with an antisite pair, 2 runs (72 atoms): 89 s (6 defect positions) and 2.1 min (35 defect positions) on 16 vCPUs (AMD EPYC).", "r²SCAN+rVV10 relaxation in a fixed cell, 15 runs (72 atoms, 12 k-points): from 48 s (6 steps) to 4.4 min (spin-polarised, 8 steps) on 16 vCPUs (AMD EPYC), summing to 34 min.", "r²SCAN+rVV10 single point, 21 runs: from 8 s (24 atoms, 36 k-points) to 6.5 min (72 atoms, 96 k-points, spin-polarised) on 16 vCPUs (AMD EPYC), summing to 29 min.", "Together these used 18 vCPU-hours.", "Its runs, timed or not, include those on the perfect crystal."]}}